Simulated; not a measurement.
{"formula": "UO", "space_group": "C2/m", "property": "the gap and the moments in a hybrid functional", "method": {"name": "a repeat of a hybrid functional, starting from the crystal as relaxed in r²SCAN+U (U = 1 eV on uranium)", "program": "VASP 6.6.1", "settings": {"hybrid": "HSE06"}, "the_first_calculation_was_run_in": "HSE06", "as_run": ["HSE06 couldn't be repeated in VASP. The electrons did not reach self-consistency."], "the_first_calculation_in_general": "Bands and any moments are made self-consistent in the hybrid from the ground state's magnetic order, with atoms held and without spin–orbit coupling. The less a crystal screens, the more exact exchange it needs. In our tests against 125 nonmagnetic solids' measured gaps, HSE06 was mostly nearer where PBE0 gave under 5 eV, which averaged 0.5 too wide. PBE0 was nearer above. Beyond 6.5 eV both fell short. Our DFT code gives the levels and the moments, and our own scripts find the band edges among them.", "caveats": ["Rock-salt UO is known only with some C or N in place of O. This is the ideal pure compound."]}, "structure": {"cell": {"a": 5.926, "b": 3.45, "c": 3.63, "beta": 122.95}, "sites": [["U", "2a", 0, 0, 0], ["O", "2d", 0, 0.5, 0.5]], "relaxed_in": "r²SCAN+U (U = 1 eV on uranium)", "starting_structure": "a calculated one from the Materials Project"}, "values": {}, "notes_on_the_results": {"notes": ["HSE06 couldn't be repeated in VASP. The electrons did not reach self-consistency."]}, "run_times": {"this_calculation": ["VASP, HSE06 single point with band energies and its r²SCAN start, with its SCF unconverged, 2 runs (4 atoms, 60 k-points, bands at 2 k-points, spin-polarised, light settings): 65 to 67 min each on 16 vCPUs (AMD EPYC)."]}}